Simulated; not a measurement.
{"formula": "Cu2ZnGeSe4", "space_group": "I-4", "property": "relaxed structure and ground state", "method": {"name": "PBE", "program": "dft", "in_general": "The crystal is relaxed with density functional theory in a plane-wave PAW code, using PBE, a GGA functional, with spin. DFT starts from a learned potential's guess (PET-MAD or PET-OMat) where that lies near the starting structure, and from the starting structure too where the guess goes far. A few collinear magnetic orders are tried wherever a moment survives, and the relaxation keeps the starting symmetry unless such an order lowers it. All this is at 0 K, for perfectly ordered crystals, without zero-point energy, spin–orbit coupling, a Hubbard U or long-range dispersion forces."}, "values": {"volume_Å3_per_atom": 22.58, "density_g_per_cm3": 5.34, "formation_energy_eV_per_atom": -0.364, "band_gap_eV": 0.0, "magnetic_order": "none"}, "structure": {"cell": {"a": 5.663, "c": 11.267}, "sites": [["Cu", "2a", 0, 0, 0], ["Cu", "2c", 0, 0.5, 0.25], ["Zn", "2b", 0, 0, 0.5], ["Ge", "2d", 0, 0.5, 0.75], ["Se", "8g", 0.2437, 0.2461, 0.1252]], "relaxed_in": "PBE", "starting_structure": "a calculated one from the Open Quantum Materials Database", "before_relaxation": {"space_group": "I-4", "cell": {"a": 5.679, "c": 11.235}, "sites": [["Cu", "2a", 0, 0, 0], ["Cu", "2c", 0, 0.5, 0.25], ["Zn", "2b", 0, 0, 0.5], ["Ge", "2d", 0, 0.5, 0.75], ["Se", "8g", 0.2434, 0.2463, 0.1252]]}}, "notes_on_the_results": {"notes": ["Relaxed Cu₂ZnGeSe₄: space group I-4, 8 atoms in the primitive cell, 22.58 Å³ per atom, 5.34 g/cm³", "Neighbours: Cu1 has 4 Se at 2.42 Å [CuSe₄ tetrahedron]. Cu2 has 4 Se at 2.44 Å [CuSe₄ tetrahedron]. Zn has 4 Se at 2.48 Å [ZnSe₄ tetrahedron]. Ge has 4 Se at 2.45 Å [GeSe₄ tetrahedron]. Se has 2 Cu at 2.42 and 2.44 Å, 1 Ge at 2.45 Å and 1 Zn at 2.48 Å. The shortest Cu–Cu distance is 3.99 Å, Cu–Zn 3.99 Å, Cu–Ge 3.99 Å and Zn–Ge 3.99 Å.", "Formation energy: −0.364 eV per atom, from fcc Cu (space group Fm-3m), hcp Zn (space group P6_3/mmc), Ge (space group Fd-3m) and trigonal Se (space group P3_121).", "Magnetism: no moments. No lower state came from starting with parallel spins.", "Band gap (PBE): none, or under 0.05 eV, as the valence and conduction bands touch or nearly do. They are at most 0.01 eV apart, and the search goes no further. The density of states at the Fermi level, averaged over about 0.1 eV, is under 0.02 per eV per atom."]}, "run_times": {"this_calculation": ["The learned potential PET-MAD, first guess at the structure, which DFT may not use (8 atoms): 13 s on 4 vCPUs (AMD EPYC).", "PBE single point, 5 runs (8 atoms): from 10 s (4×4×4 k-mesh, spin-polarised) to 24 s (576 k-points) on 4 vCPUs (AMD EPYC), summing to 69 s.", "PBE relaxation (8 atoms, 245 k-points, 5 steps): 28 s on 4 vCPUs (AMD EPYC).", "PBE single point with band energies, 3 runs (8 atoms, 245 k-points): from 11 s (bands at 17 k-points) to 21 s (bands at 168 k-points) on 4 vCPUs (AMD EPYC), summing to 45 s.", "PBE single point with band energies (8 atoms, 245 k-points, bands at 642 k-points): 76 s on 16 vCPUs (Intel Xeon).", "Together these used 31 vCPU-minutes."]}}